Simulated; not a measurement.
{"formula": "AgPdF6", "space_group": "P-1", "property": "surface energy and band edges", "of": {"face": "(0 1 -1)", "termination": "F, with F at 1.09 Å and F at 1.20 Å beneath it as cut"}, "method": {"name": "r²SCAN on a slab, with HSE06 for the band edges that are marked so", "program": "dft", "known_error": "Magnets with a gap are untested, and on ten faces of other crystals ionisation energies were on average 0.8 eV too low in r²SCAN and 0.4 eV off in HSE06, and up to 1.7 and 1.1 too low."}, "notes": ["The slab was started in the crystal's magnetic order, and no other was tried at the face.", "The band edges given are the crystal's own.", "The surface stress is rough: in our test on one face of a metal, it went from 0.8 to 1.9 N/m with the mesh and the thickness.", "The moments are sizes, for each element's outermost atoms, however deep those lie. Each is within a sphere whose radius is about 0.4 of its atom's shortest bond, so a change in that bond at the face changes the value by that alone.", "The cut breaks 6.9 Ag–F (2.11 Å) bonds per nm², for the two new faces together.", "The slab's atoms weren't shaken in DFT, so any distortion that orders the orbitals at the face may have been missed. In our tests with a U on six faces whose ions have a choice of orbitals, shaking lowered two surface energies, by 12 and 23%.", "The slab is bare and stoichiometric. A learned potential (PET-OMat) chose its cut and starting positions, from which r²SCAN relaxed it, with its middle held. A reconstruction may have been missed.", "The remaining notes are on the crystal's structure and ground state.", "A measured crystal that otherwise matches it is reported with a distortion to a lower symmetry, which the calculated one lacks.", "r²SCAN can choose the wrong magnetic order, or give one to a crystal that really has none."], "caution": "Some of these results are doubtful; see the notes after them.", "structure": {"cell": {"a": 4.959, "b": 4.984, "c": 5.42, "alpha": 90.7, "beta": 113, "gamma": 117.7}, "sites": [["Ag", "1a", 0, 0, 0], ["Pd", "1g", 0, 0.5, 0.5], ["F", "2i", 0.157, 0.2617, 0.7302], ["F", "2i", 0.1753, 0.4327, 0.2604], ["F", "2i", 0.4261, 0.8679, 0.7263]], "relaxed_in": "r²SCAN", "starting_structure": "a calculated one from the Alexandria database", "slab": {"atoms": 80, "thickness_A": 18.4, "surface_cell": {"a": 7.32, "b": 8.0, "gamma": 80.6}}}, "values": {"surface_energy_J_per_m2": 0.34, "ionisation_energy_eV": 8.65, "electron_affinity_eV": 8.19, "ionisation_energy_hse06_eV": 9.36, "electron_affinity_hse06_eV": 7.32, "work_function_eV": 8.64, "gap_at_face_eV": 0.0, "tensile_surface_stress_averaged_over_directions_N_per_m": 1.3, "outer_atoms_move_out_from_slab_middle_A": {"F": 0.1}, "moment_within_spheres_of_topmost_atoms_μB": {"Ag": 0.46}, "their_moment_within_spheres_in_the_crystal_μB": {"Ag": 0.55}}, "ground_state": {"method": "r²SCAN", "program": "dft", "energy_above_hull_meV_per_atom": 5, "magnetic_order": "antiferromagnetic", "kind_of_order_is_decided_in_this_method": false}, "notes_on_the_results": {"notes": ["The slab has next to no gap. That may be because its faces have states of their own, but also because its d or f electrons have filled other orbitals than in the crystal, so all its values are doubtful.", "HSE06 was run on a mesh that is coarse for a slab with no gap, so its band edges are less sure.", "HSE06 changes the step in potential across the face by 0.5 eV, far more than usual, so its band edges are less sure.", "The remaining notes are on the crystal's structure and ground state.", "The crystal's relaxation began in space group R-3 with 8 atoms in the primitive cell, and didn't keep that symmetry.", "The crystal lies 5 meV per atom above another structure of this formula, one from the Materials Project in space group P-1 too but with its atoms arranged differently.", "The magnetic order is undecided, since the lowest states are too close to rank with confidence.", "Without a U, the gap in r²SCAN of a compound with moments on an open d shell can be several times too narrow."]}, "run_times": {"this_property": ["The learned potential PET-OMat, first guess at the structure, which DFT may not use (16 atoms): 9 s on 4 vCPUs (AMD EPYC).", "The learned potential PET-OMat, screening and relaxations of candidate slabs, 5 runs: from 9 s (at most 96 atoms) to 8.2 min (at most 96 atoms, 13 faces) on 16 vCPUs (AMD EPYC), summing to 22 min.", "r²SCAN relaxation in a fixed cell, 7 runs (spin-polarised, cell with vacuum): from 1.9 min (48 atoms, 25 k-points, 3 steps) to 17 min (112 atoms, 15 k-points, 4 steps) on 16 vCPUs (Intel Xeon), summing to 40 min.", "r²SCAN relaxation in a fixed cell (160 atoms, 15 k-points, spin-polarised, cell with vacuum, 9 steps): 20 min on 32 vCPUs (Intel Xeon).", "r²SCAN single point, 10 runs (spin-polarised): from 28 s (16 atoms, 180 k-points) to 8.2 min (48 atoms, 56 k-points, cell with vacuum) on 16 vCPUs (Intel Xeon), summing to 33 min.", "r²SCAN single point, 2 runs (32 k-points, spin-polarised, cell with vacuum): 15 min (112 atoms) and 18 min (160 atoms) on 32 vCPUs (Intel Xeon).", "r²SCAN single point with band energies, 3 runs (spin-polarised): from 18 s (16 atoms, 96 k-points, bands at 1 k-point) to 8.1 min (80 atoms, 56 k-points, bands at 20 k-points, cell with vacuum) on 16 vCPUs (Intel Xeon), summing to 14 min.", "r²SCAN single point with band energies (16 atoms, 36 k-points, bands at 1 k-point, spin-polarised): 20 s on 4 vCPUs (Intel Xeon).", "r²SCAN single point with band energies (160 atoms, 32 k-points, bands at 17 k-points, spin-polarised, cell with vacuum): 34 min on 32 vCPUs (Intel Xeon).", "HSE06 single point, 3 runs (spin-polarised): from 40 s (16 atoms, 36 k-points) to 7.3 min (48 atoms, 9 k-points, cell with vacuum) on 16 vCPUs (Intel Xeon), summing to 11 min.", "HSE06 single point (112 atoms, 6 k-points, spin-polarised, cell with vacuum): 21 min on 32 vCPUs (Intel Xeon).", "Together these used 90 vCPU-hours.", "These runs were for 3 cuts of its faces together."]}}